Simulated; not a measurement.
{"formula": "Mg2NiRh5B2", "space_group": "P4/mbm", "property": "phonon-limited electrical resistivity", "method": {"name": "An attempt at harmonic phonons and their coupling to each spin's electrons by linear response in PBEsol, without spin–orbit coupling, and then at the Boltzmann equation with the spins held as they came out, whose result our own script scales to the converged plasma energies", "program": "dft"}, "notes": ["Magnons and disorder of the spins are left out. They add to the resistivity and mix the two spins' currents, the more so the nearer the ordering temperature is, which isn't calculated here.", "These numbers are for spins that are held in order, which can itself make directions differ. If the real crystal orders only below 300 K, or not at all, then at 300 K its current isn't polarised, and any disordered moments may scatter more than the phonons do.", "It's in PBEsol since we don't run r²SCAN's linear response on magnets.", "The remaining notes are on the crystal's structure and ground state.", "r²SCAN can give a metal moments that are too large, or that the real one lacks, and can choose the wrong order."], "caution": "Some of these results are doubtful; see the notes after them.", "values": {"resistivity_300K_microohm_cm": null}, "structure": {"cell": {"a": 9.284, "c": 2.889}, "sites": [["Mg", "4g", 0.1763, 0.6763, 0], ["Ni", "2a", 0, 0, 0], ["Rh", "2c", 0, 0.5, 0.5], ["Rh", "8j", 0.0708, 0.2142, 0.5], ["B", "4g", 0.3728, 0.8728, 0]], "relaxed_in": "r²SCAN", "starting_structure": "a calculated one from the Materials Cloud three-dimensional crystals database, as copied in the data set Massive Atomic Diversity"}, "ground_state": {"method": "r²SCAN", "program": "dft", "energy_above_hull_meV_per_atom": 0, "magnetic_order": "ferromagnetic"}, "notes_on_the_results": {"notes": ["No value is given. Its Fermi surface has features that are too fine for the mesh. There were 2 runs, in which the phonons' mesh, the k-points and the Fermi surface's mesh stood for supercells of the following widths. At 13, 38 and 101 Å, the Fermi surface wasn't well resolved. At 13, 38 and 152 Å, the same happened. No larger mesh was tried, by our limits on a calculation's memory and time.", "The run's numbers follow all the same. They may be far off.", "The DFT code relaxed the crystal again in PBEsol, starting from the ground state's magnetic order, where its volume is 1.3% smaller. The moments within its atoms' spheres are 32% below the ground state's, and its net moment is 1.15 μB per formula unit, against the ground state's 1.49. Linear response gave its harmonic phonons and their coupling to each spin's electrons, on a mesh that stands for a supercell 13 Å wide.", "With the spins held as they came out, the Boltzmann equation gives a perfect crystal 27.5 μΩ cm from phonons at 300 K, as the inverse of its mean conductivity. It is 81.0 in the plane of a and b, and 11.8 along c. The mean free path, weighted by the current, is 5.88 nm.", "Carriers, in PBEsol: those of the majority spin have a plasma energy of 2.97 eV and 0.22 states per eV per atom, with λ = 0.30 and λ_tr = 0.30. Those of the minority have a plasma energy of 2.44 eV and 0.56 states per eV per atom, with λ = 0.45 and λ_tr = 0.51. λ_tr counts each collision by how much it turns the current.", "By Ziman's formula, each spin's conductivity goes as its plasma energy squared over λ_tr. If only phonons scatter, and no collision flips a spin, the current's spin polarisation is then +44% in the mean over directions, and runs from +20% to +51% with the direction.", "By Drude's formula, the resistivity is scaled from the plasma energies on the Fermi surface's mesh to the converged ones. On half as many points along each axis of that mesh, it differs by up to 1%. For a spin that carries much of the current, the density of states on the mesh for the Fermi surface is 15% below the converged one, so λ is probably about as much too low. These numbers are from the run at 13, 38 and 152 Å. At q = (0, 0, 0.5), q = (0.5, 0, 0), q = (0.5, 0, 0.5) and q = (0.5, 0.5, 0) in the reciprocal axes of the cell that is given, where a distortion would double the primitive cell, the phonons are merely interpolated, so an instability there could be missed."], "on_the_method": {"known_error": "It leaves out magnons and disorder of the spins, and in our tests it gave 0.24 to 0.79 times the measured resistivities of seven magnets that are ordered at 300 K, and Fe's current a polarisation of 21%, against 77% measured in a film (arXiv:2412.20531). Those runs had passed the checks that this one failed."}}, "run_times": {"this_property": ["PBEsol single point (20 atoms, 40 k-points, spin-polarised): 17 s on 4 vCPUs (AMD EPYC).", "PBEsol single point (20 atoms, 352 k-points, spin-polarised): 27 s on 16 vCPUs (Intel Xeon).", "PBEsol relaxation (20 atoms, 144 k-points, spin-polarised, 6 steps): 17 s on 16 vCPUs (Intel Xeon).", "PBEsol DFPT electron–phonon coupling with its ground state and Boltzmann resistivity, 2 runs (20 atoms, 162 k-points, 6-point q-mesh, spin-polarised): 1.9 h (3,072-point fine k- and q-mesh) and 6.7 h (10,368-point fine k- and q-mesh) on 60 vCPUs (Intel Xeon).", "Together these used 515 vCPU-hours."]}}